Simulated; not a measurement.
{"formula": "Ba6Bi4O", "space_group": "P4/mnc", "property": "refractive index and optical absorption", "method": {"name": "r²SCAN+rVV10 by independent particles, moved to HSE06's gap, without excitons, local fields, phonons or spin–orbit coupling", "program": "dft", "known_error": "In our test on PbTe, whose gap spin–orbit coupling nearly closes, this method falsely made it a solar cell of 28% efficiency."}, "notes": ["Spin–orbit coupling, which is left out, may change the gap and this spectrum.", "The onsets share the error of HSE06's gap. We have no test on such magnets, and in our tests on 44 magnetic insulators of 3d metals HSE06 missed the measured gap by 0.7 eV on average.", "The remaining notes are on the crystal's structure and ground state.", "The ground state's band edges weren't searched for again with spin–orbit coupling, so its gap with that may be too wide. The ground state's two gaps alone don't show whether spin–orbit coupling has inverted the bands.", "Without spin–orbit coupling, the gap in r²SCAN+rVV10 of a compound of Pb, Bi or Po can be far wider than the real one, as it is in PbTe and Bi₂Te₃.", "With spin–orbit coupling a gap in r²SCAN+rVV10 is usually too narrow, unless the bands are inverted, so it needn't be nearer the real one than the gap without.", "r²SCAN+rVV10 can choose the wrong magnetic order, or give one to a crystal that really has none."], "caution": "Some of these results are doubtful; see the notes after them.", "structure": {"cell": {"a": 9.24, "c": 10.032}, "sites": [["Ba", "4e", 0, 0, 0.2407], ["Ba", "8h", 0.1363, 0.3126, 0], ["Bi", "8g", 0.1352, 0.6352, 0.25], ["O", "2a", 0, 0, 0]], "relaxed_in": "r²SCAN+rVV10", "starting_structure": "a calculated one from the Alexandria database"}, "values": {"refractive_index_at_long_wavelengths": 3.97, "electronic_permittivity": 15.7, "refractive_index_at_589_nm": 3.18, "refractive_index_at_589_nm_by_polarisation": {"across c": 3.07, "along c": 3.5}, "birefringence_at_long_wavelengths": 0.666, "birefringence_at_589_nm": 0.541, "abbe_number": null, "onset_of_direct_absorption_at_1_per_μm_eV": 0.4, "onset_above_band_gap_eV": 0.13, "onset_of_direct_absorption_at_10_per_μm_eV": 0.69, "direct_absorption_at_589_nm_per_μm": 28, "efficiency_of_an_ideal_solar_cell_0.5_μm_thick_by_direct_absorption_percent": 3.5}, "ground_state": {"method": "r²SCAN+rVV10", "program": "dft", "energy_above_hull_meV_per_atom": 102, "magnetic_order": "antiferromagnetic"}, "notes_on_the_results": {"notes": ["Spin–orbit coupling takes much of r²SCAN+rVV10's gap, so this spectrum, which lacks it, may be far from the real one.", "Every transition is moved up by 0.11 eV, which makes the least direct gap 0.32 eV, as in HSE06. The band gap in HSE06 is 0.27 eV, and without phonons nothing is absorbed between the two.", "The transition across r²SCAN+rVV10's least direct gap is weak: its Kane energy 2|p|²/m is 0.09 eV, as a mean over polarisations (0.13 across c and 0.00 along c). The first transition at that point whose mean Kane energy is 1 eV or more lies 1.66 eV higher.", "Some polarisation reaches 1 per μm at 0.35 eV, and at 0.51 eV all of them do, a spread of 0.16 eV. By axis, it is first reached at 0.38 eV across c and 0.51 eV along c.", "Up to 7 eV, the mean ε₂, smoothed by 0.1 eV, has peaks of 15 at 0.8 eV and 11 at 2.5 eV.", "Light of 589 nm lies above the direct gap, so the index there is the real part of a complex one, which we haven't tested and which can change fast with the wavelength. The mean index doesn't rise from 656 nm to 486, where it is 3.46 and 3.14, so it has no Abbe number.", "Sunlight (AM1.5G) offers 69.0 mA/cm² above the band gap of 0.27 eV, of which a film 500 nm thick on a mirror, with no reflection at its front, absorbs 66.9 by direct transitions. With only the radiative loss of a perfect absorber with that gap, a film's efficiency would be 3.5%.", "In a magnet one shift for all transitions is crude, and those within an ion's own shell, which colour many such crystals, are missing. Its magnetic order, with its orbitals, has less symmetry than the given structure, and so adds to any difference between polarisations. Domains, or warmth, would average that part out. With Bi, spin–orbit coupling could lower the edge by anything from almost nothing to about 1.2 eV, and no value from this spectrum is corrected for that. If p, d or f levels of Bi form a band edge, spin–orbit coupling mixes them, which can brighten a weak or forbidden transition, though not one that parity forbids, and can shrink the spread between polarisations.", "The order of its spins splits polarisations that the given structure makes alike, so the spread of the onsets is unsure, and the birefringence may owe something to that order."]}, "run_times": {"this_property": ["HSE06 single point with band energies, 2 runs (44 atoms, 4 k-points, spin-polarised): 1.9 min (bands at 3 k-points) and 4.5 min (bands at 10 k-points) on 32 vCPUs (AMD EPYC).", "r²SCAN+rVV10 single point with independent-particle optics (44 atoms, 4×4×4 k-mesh, 657 bands, k·p interpolation between the k-points, spin-polarised): 14 min on 16 vCPUs (AMD EPYC).", "r²SCAN+rVV10 single point with independent-particle optics (44 atoms, 4×4×4 k-mesh, 1 k-point for the optics, 180 empty bands, spin-polarised): 4.0 min on 32 vCPUs (AMD EPYC).", "Together these used 9.4 vCPU-hours."]}}